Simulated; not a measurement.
{"formula": "MgNb2Ir2", "space_group": "P4/mbm", "property": "plasma frequency and Fermi velocity", "method": {"name": "r²SCAN", "program": "The DFT code and BoltzTraP2 26.3.1", "known_error": "In our tests on 28 metals, its plasma frequencies missed the measured ones by 13% in the median and were mostly too high, most of all in the magnets Fe and FeSn, at 1.7 and 2.6 times the measured."}, "notes": ["BoltzTraP2 interpolated the bands from 315 irreducible k-points. The sums over the Fermi surface are at 300 K, without spin–orbit coupling. The plasma frequency is Drude's, unscreened. All electrons are taken to have one mean free path λ, which isn't calculated. Correlations that make electrons heavier are left out."], "values": {"plasma_frequency_eV": 3.51, "rms_fermi_velocity_1e5_m_per_s": 3.58, "resistivity_times_mean_free_path_1e-16_ohm_m2": 15.8, "lowest_plasma_frequency_eV": 3.28, "highest_plasma_frequency_eV": 3.93, "resistivity_times_mean_free_path_along_best_axis_1e-16_ohm_m2": 11.9, "resistivity_times_mean_free_path_along_worst_axis_1e-16_ohm_m2": 18.8}, "structure": {"cell": {"a": 7.651, "c": 2.954}, "sites": [["Mg", "2a", 0, 0, 0], ["Nb", "4h", 0.164, 0.664, 0.5], ["Ir", "4g", 0.3693, 0.8693, 0]], "relaxed_in": "r²SCAN", "starting_structure": "a calculated one from the Alexandria database"}, "ground_state": {"method": "r²SCAN", "program": "dft", "energy_above_hull_meV_per_atom": 82, "magnetic_order": "none"}, "notes_on_the_results": {"notes": ["The plasma frequency is 3.28 eV in the ab plane and 3.93 along c, with a root mean square of 3.51. On their own k-mesh, these sums have 0.64 states per eV and atom at the Fermi level.", "The resistivity times λ is 18.8 × 10⁻¹⁶ Ω m² in the ab plane and 11.9 along c, with a harmonic mean of 15.8."]}, "run_times": {"this_property": ["r²SCAN single point with band energies (10 atoms, 252 k-points, bands at 60 k-points): 10 s on 4 vCPUs (AMD EPYC).", "r²SCAN single point with band energies, 4 runs (10 atoms, 252 k-points): from 7 s (bands at 130 k-points) to 15 s (bands at 320 k-points) on 16 vCPUs (AMD EPYC), summing to 48 s.", "BoltzTraP2, band interpolation and Boltzmann transport, 3 runs (10 atoms, 8 bands): from 3 s (60 irreducible k-points) to 5 s (315 irreducible k-points) on 4 vCPUs (AMD EPYC), summing to 11 s.", "Together these used 14 vCPU-minutes."]}}